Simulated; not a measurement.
{"formula": "Ni2CuAgN", "space_group": "P4/mmm", "property": "magnetic moments under pressure", "method": {"name": "r²SCAN, from cells of slightly less and more volume with the shape and atoms relaxed, at 0 K", "program": "dft", "known_error": "In our tests of r²SCAN on three strongly magnetic metals, the net moment's fall with pressure was within 12% of the measured one in two of them, but three times too small in YFe₂, and in 29 crystals whose d ln m/d ln V was 1 or more, another meta-GGA found no magnetic order in half, and typically differed by a factor of two in the rest."}, "caution": "The crystal's structure or ground state is in some doubt; see the notes after the results.", "values": {"log_moment_slope_with_log_volume": 3.74, "hydrostatic_bulk_modulus_GPa": 191}, "structure": {"cell": {"a": 3.758, "c": 3.947}, "sites": [["Ni", "2e", 0, 0.5, 0.5], ["Cu", "1a", 0, 0, 0], ["Ag", "1c", 0.5, 0.5, 0], ["N", "1b", 0, 0, 0.5]], "relaxed_in": "r²SCAN", "starting_structure": "a calculated one from the Alexandria database"}, "ground_state": {"method": "r²SCAN", "program": "dft", "energy_above_hull_meV_per_atom": 43, "magnetic_order": "ferromagnetic", "kind_of_order_is_decided_in_this_method": false}, "notes_on_the_results": {"notes": ["With 2% less and more volume (steps of 0.02 in ln V), and the shape and atoms relaxed, in the same magnetic order, the pressure changes by +4.02 and −3.63 GPa, which is a bulk modulus of 191 GPa. Each 1% of volume changes a by 0.28% and c by 0.44%.", "The integral of the spin density's size, which is 0.06 μB per atom, changes by −6.51% when squeezed and by +8.45% when stretched, so d ln m/d ln V is 3.74. The net moment changes by −0.015 and +0.020 μB per formula unit.", "The remaining notes are on the crystal's structure and ground state.", "The magnetic order is undecided, since the lowest states are too close to rank with confidence. DFT often gives a metal weak moments that the real one lacks, so this one's may not be real."]}, "run_times": {"this_property": ["r²SCAN relaxation in a fixed cell, 5 runs (5 atoms, 1,568 k-points, spin-polarised, 1 step): 5 to 14 s each on 16 vCPUs, summing to 40 s."]}}